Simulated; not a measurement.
{"formula": "SrCaAg2Br6", "space_group": "R3", "property": "orbital make-up of the electronic states", "method": {"name": "r²SCAN+rVV10, with Löwdin's projections of the states", "program": "our DFT code", "known_error": "In our tests on 61 crystals, our DFT code and VASP agreed within 0.05 eV on a centre and 1 point on a share nine times in ten, but another choice of orbitals often changes a share by 10 to 60% of itself, and typically moves a centre by 0.1 eV, or by 0.3 for an early metal's d and 0.7 for a metal's p."}, "notes": ["Our DFT code projects the states on free atoms' orbitals, made orthogonal by Löwdin's method, and our own script averages over energy, so counts and shares are approximate.", "A shell's centre is the mean energy of the middle 80% of its filled states, over all its element's atoms, and its marks are the means around their 10% and 90% points. Its count includes its share of the bonds, so a formally empty shell has one too.", "Energies are from the valence-band top, and states are counted down to −12 eV, or −17 for Br 4p. A shell may have gaps between its marks, so its centre is a mean and needn't be a level. Weight in a distant band can pull a mark far out, and the centre too.", "The shares of the highest filled and the lowest empty state are means over any states that are degenerate with them. Those within 0.3 eV can differ, since a flatter band nearby can outweigh that state.", "The empty d shells of Sr and Ca are projected on for the shares, and not for the counts.", "The d shells of Sr and Ca are wide enough to take in part of the neighbours' states, so their weight in the filled states can be too high.", "These states are calculated without spin–orbit coupling, which would split Br 4p.", "The remaining notes are on the crystal's structure and ground state.", "r²SCAN+rVV10 puts Cu's and Ag's filled d levels too high, so such a compound's gap is typically 1 to 2 eV too narrow, and can close."], "caution": "Some of these results are doubtful; see the notes after them.", "values": {"filled_shells": {"Ag 4d": {"electrons_per_atom": 9.9, "centre_eV": -2.29, "lower_mark_eV": -3.6, "upper_mark_eV": -0.8}, "Br 4p": {"electrons_per_atom": 5.7, "centre_eV": -2.51, "lower_mark_eV": -3.8, "upper_mark_eV": -1.0}}, "shares_within_0.3_eV_of_the_valence_band_top_percent": {"Br 4p": 56, "Ag 4d": 42, "Sr 4d": 1, "Ca 3d": 1, "the rest": 1}, "shares_within_0.3_eV_of_the_conduction_band_bottom_percent": {"Br 4p": 7, "Sr 4d": 1, "the rest": 92}, "shares_of_the_highest_filled_state_percent": {"Br 4p": 57, "Ag 4d": 41, "Sr 4d": 1, "the rest": 1}, "shares_of_the_lowest_empty_state_percent": {"Br 4p": 4, "the rest": 96}}, "structure": {"cell": {"a": 7.231, "c": 20.067}, "sites": [["Ag", "3a", 0, 0, 0], ["Ag", "3a", 0, 0, 0.5054], ["Sr", "3a", 0, 0, 0.6913], ["Ca", "3a", 0, 0, 0.1875], ["Br", "9b", -0.0143, 0.6611, 0.926], ["Br", "9b", 0.0112, 0.3722, 0.762]], "relaxed_in": "r²SCAN+rVV10", "starting_structure": "a calculated one from the Alexandria database"}, "ground_state": {"method": "r²SCAN+rVV10", "program": "our DFT code", "energy_above_hull_meV_per_atom": 37, "magnetic_order": "none"}, "notes_on_the_results": {"notes": ["The rest of the states lies in shells that aren't named, such as most elements' outer s, or in no orbital, as between the atoms. At the conduction-band bottom it is so large that the named shells are a poor description. Most metals' empty p shells aren't projected on, so their neighbours' counts and shares take in part of that weight.", "The remaining notes are on the crystal's structure and ground state.", "The crystal's relaxation moved far from the starting structure."]}, "run_times": {"this_property": ["Our DFT code, r²SCAN+rVV10 single point with density of states, 2 runs (10 atoms, 5×5×5 k-mesh, 10×10×10 k-mesh for the density of states): 35 to 55 s each on 16 vCPUs (Intel Xeon).", "Of these, the runs added for the analysis of the shells (methods run: r²SCAN+rVV10) used 15 vCPU-minutes.", "Of these, the runs added for the analysis of the band edges (methods run: r²SCAN+rVV10) used 9.3 vCPU-minutes.", "A calculation may also rest on runs that weren't added for it."]}}